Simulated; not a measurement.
{"formula": "IrHBr4", "space_group": "C2/c", "property": "refractive index and optical absorption", "method": {"name": "r²SCAN+rVV10 by independent particles, moved to HSE06's gap, without excitons, local fields, phonons or spin–orbit coupling", "program": "dft", "known_error": "In our tests on 54 crystals with direct gaps over 1.2 eV, it missed the refractive index measured below the gap by 3% on average, while Abbe numbers were about a quarter too high, and absorption near the edge was often only half the measured."}, "notes": ["Local fields would lower the index and the absorption most for light polarised perpendicular to its layers. In our tests on four layered semiconductors, that index less the one within the layers was 0.2 to 0.6 too high, so a large birefringence may be half the real one, and a small one many times too small or of the wrong sign. If p, d or f levels of Ir form a band edge, spin–orbit coupling mixes them, which can brighten a weak or forbidden transition, though not one that parity forbids, and can shrink the spread between polarisations.", "If this gap lies between the filled and the empty d levels of Ir, excitations within that shell can absorb light far below it.", "The onsets share the error of HSE06's gap. In our tests on nine compounds of Pd, Pt or Ir without moments, none an oxide, fluoride or chloride, HSE06 missed the measured gap by 0.3 eV on average, either way.", "Coordinates of k are in the reciprocal axes of the conventional cell.", "The remaining notes are on the crystal's structure and ground state.", "In our tests on compounds of Rh, Ir, Pd, Pt or Au with oxygen or a halogen, the gap in r²SCAN+rVV10 was typically 30 to 50% narrower than HSE06's, which may itself be too wide."], "caution": "Some of these results are doubtful; see the notes after them.", "structure": {"cell": {"a": 5.884, "b": 17.375, "c": 6.438, "beta": 95.07}, "sites": [["Ir", "4e", 0, 0.0517, 0.25], ["H", "4e", 0, 0.6477, 0.25], ["Br", "8f", 0.2322, 0.0492, 0.5932], ["Br", "8f", 0.2404, 0.1542, 0.1092]], "relaxed_in": "r²SCAN+rVV10", "starting_structure": "a calculated one from the Alexandria database"}, "values": {"refractive_index_at_long_wavelengths": 2.11, "electronic_permittivity": 4.45, "refractive_index_at_589_nm": 2.21, "refractive_index_at_589_nm_by_polarisation": {"along b": 2.11, "at 28° from a": 2.19, "at 33° from c": 2.32}, "birefringence_at_long_wavelengths": 0.179, "birefringence_at_589_nm": 0.208, "abbe_number": 13, "onset_of_direct_absorption_at_1_per_μm_eV": 3.19, "onset_above_band_gap_eV": 0.17, "onset_of_direct_absorption_at_10_per_μm_eV": 3.37, "direct_absorption_at_589_nm_per_μm": 0, "efficiency_of_an_ideal_solar_cell_0.5_μm_thick_by_direct_absorption_percent": 2.8}, "ground_state": {"method": "r²SCAN+rVV10", "program": "dft", "energy_above_hull_meV_per_atom": 56, "magnetic_order": "none"}, "notes_on_the_results": {"notes": ["Every transition is moved up by 1.09 eV, which makes the least direct gap 3.13 eV, as in HSE06. The band gap in HSE06 is 3.02 eV, and without phonons nothing is absorbed between the two.", "The transition across r²SCAN+rVV10's least direct gap, at a point near k = (0.34, 0, −0.3), is weak: its Kane energy 2|p|²/m is 0.03 eV, as a mean over polarisations. The first transition at that point whose mean Kane energy is 1 eV or more lies 0.86 eV higher.", "Some polarisation reaches 1 per μm at 3.16 eV, and at 3.25 eV all of them do, a spread of 0.09 eV. The first polarisation lies along b and the last at 9° from c, 90° apart.", "Up to 10 eV, the mean ε₂, smoothed by 0.1 eV, has 5 peaks, of which the lowest in energy and the most prominent are 2.7 at 4.1 eV, 5.4 at 5.8 eV, 5.0 at 8.1 eV and 3.7 at 9.6 eV.", "Sunlight (AM1.5G) offers 1.7 mA/cm² above the band gap of 3.02 eV, of which a film 500 nm thick on a mirror, with no reflection at its front, absorbs 1.1 by direct transitions. With only the radiative loss of a perfect absorber with that gap, a film's efficiency would be 2.8%.", "Spin–orbit coupling, which is left out, narrows the least direct gap by 0.10 eV, and may move the onsets by as much."]}, "run_times": {"this_property": ["HSE06 single point with band energies (12 atoms, 36 k-points, bands at 6 k-points): 31 s on 16 vCPUs (Intel Xeon).", "r²SCAN+rVV10 single point with independent-particle optics (12 atoms, 60 k-points, 115 bands, k·p interpolation between the k-points): 1.9 min on 4 vCPUs (Intel Xeon).", "r²SCAN+rVV10 single point with independent-particle optics (12 atoms, 60 k-points, 1 k-point for the optics, 33 empty bands): 46 s on 4 vCPUs (Intel Xeon).", "Together these used 19 vCPU-minutes."]}}